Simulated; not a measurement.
{"formula": "Lu5Y3O12", "space_group": "I2_12_12_1", "property": "piezoelectric response", "method": {"name": "r²SCAN, from the Berry phases and stresses of strained cells, the Born charges and the vibrations at Γ, at 0 K", "program": "dft", "known_error": "In our tests of r²SCAN on three crystals like wurtzite, d₃₃ was 2 to 20% from the measured one, and a soft crystal's coefficients, or those whose electrons' and atoms' parts largely cancel, can be much further off."}, "notes": ["The coefficients are the independent ones of one domain, in Voigt's notation, with x along a and y in the plane of a and b. e is for a held strain, and d for a free crystal. Both change sign in the inverted crystal.", "The remaining notes are on the crystal's structure and ground state.", "The gap in r²SCAN is typically 20 to 30% too narrow, by our tests."], "caution": "Some of these results are doubtful; see the notes after them.", "values": {"largest_longitudinal_e_C_per_m2": 0.02, "largest_longitudinal_d_pC_per_N": 0.1, "largest_shear_d_pC_per_N": 0.3, "size_of_hydrostatic_d_pC_per_N": 0.0, "largest_longitudinal_g_mV_m_per_N": 0.9, "largest_thickness_coupling_k2_percent": 0.0, "largest_shear_thickness_coupling_k2_percent": 0.0, "largest_clamped_film_e31f_C_per_m2": 0.02, "largest_harvesting_figure_GPa": 0.01, "e_C_per_m2": {"e14": 0.01, "e25": 0.01, "e36": 0.02}, "d_pC_per_N": {"d14": 0.1, "d25": 0.1, "d36": 0.3}, "elastic_constants_GPa": {"C11": 238, "C12": 119, "C13": 119, "C22": 239, "C23": 119, "C33": 239, "C44": 80.2, "C55": 80.8, "C66": 79.6}}, "structure": {"cell": {"a": 10.451, "b": 10.452, "c": 10.448}, "sites": [["Lu", "4a", 0.2169, 0, 0.25], ["Lu", "4a", 0.7183, 0, 0.25], ["Lu", "4b", 0.25, 0.7181, 0], ["Lu", "4c", 0, 0.25, 0.2828], ["Lu", "4c", 0, 0.25, 0.7809], ["Y", "4b", 0.25, 0.2187, 0], ["Y", "8d", -0.0003, 0.4983, 0.501], ["O", "8d", 0.0966, 0.141, 0.1317], ["O", "8d", 0.1002, 0.3556, 0.6301], ["O", "8d", 0.1302, 0.0993, 0.8552], ["O", "8d", 0.1306, 0.4003, 0.357], ["O", "8d", 0.1412, 0.3717, 0.8986], ["O", "8d", 0.1436, 0.1307, 0.4006]], "relaxed_in": "r²SCAN", "starting_structure": "a guess, made by putting other elements into another crystal's structure, and relaxing or resizing it with learned potentials"}, "ground_state": {"method": "r²SCAN", "program": "dft", "energy_above_hull_meV_per_atom": 2, "magnetic_order": "none"}, "notes_on_the_results": {"notes": ["The longitudinal e is largest in size along (x, y, z) = (0.58, 0.58, 0.58), at +0.02 C/m². Of that, −0.01 comes from the electrons with the atoms held, and +0.03 from the atoms' shifts.", "A plate's most nearly longitudinal thickness vibration has a coupling k² of under 0.1%, however the plate is cut. A shear thickness vibration's k² is under 0.1% in any cut.", "In a film that its substrate holds in the plane, the transverse coefficient e₃₁,f, which is the charge on its faces for a stretch in the plane, is up to 0.02 C/m² in size, with the film's normal along c. The harvesting figure e₃₁,f²/ε is under 0.1 GPa.", "In size, the largest longitudinal d is 0.1 pC/N, along (x, y, z) = (0.58, 0.58, 0.58). The largest voltage coefficient g of a plate with electrodes on its faces, which is d over the free crystal's permittivity, both along its normal, is 0.9 mV m/N, along (x, y, z) = (0.58, 0.58, 0.58). The largest shear coefficient of any cut is 0.3 pC/N in size, with the field along c, and the shear in the plane normal to the field. The crystal isn't polar, so an equal pressure on all sides gives no polarisation.", "No total e here reaches 0.1 C/m², and two programs' values can differ by 0.02 C/m², so e and the figures that follow from it are rough."]}, "run_times": {"this_property": ["r²SCAN DFPT Γ-point phonons, permittivity and Born charges with their ground state (40 atoms, 3×3×3 k-mesh, further k-points of its own for the field's response): 6.0 min on 16 vCPUs (AMD EPYC).", "r²SCAN single point with Berry-phase polarisation (40 atoms, 3×3×3 k-mesh): 53 s on 4 vCPUs (AMD EPYC).", "r²SCAN single point with Berry-phase polarisation, 6 runs (40 atoms, 3×3×3 k-mesh): 19 to 28 s each on 16 vCPUs (AMD EPYC), summing to 2.2 min.", "Together these used 2.3 vCPU-hours."]}}